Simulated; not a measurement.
{"formula": "Mg2NiO3", "space_group": "Immm", "property": "altermagnetism and spin splitting", "method": {"name": "r²SCAN+U (U = 2.4 eV on Ni)", "program": "dft", "known_error": "Its classing of a given order agreed with a second analysis for all 137 antiferromagnets in our tests, so it is as sure as the calculated order and structure."}, "notes": ["In the calculated order, spins are parallel out to 2.97 Å, and opposed in all of the Ni–Ni pairs at 4.20 Å and in 2/3 at 5.14 Å. The real crystal's pattern can be another.", "The remaining notes are on the crystal's structure and ground state.", "In our tests on oxides of divalent Mn or Ni, the gap in r²SCAN with a U was mostly too narrow, by up to 1.8 eV.", "r²SCAN+U can choose the wrong magnetic order, or give one to a crystal that really has none."], "values": {"is_altermagnet": false, "largest_spin_moment_within_a_sphere_μB": 1.68}, "structure": {"cell": {"a": 2.972, "b": 4.201, "c": 8.881}, "sites": [["Mg", "4i", 0, 0, 0.3348], ["Ni", "2a", 0, 0, 0], ["O", "2d", 0.5, 0, 0.5], ["O", "4j", 0.5, 0, 0.1683]], "relaxed_in": "r²SCAN+U (U = 2.4 eV on Ni)", "starting_structure": "a calculated one from the Open Quantum Materials Database"}, "ground_state": {"method": "r²SCAN+U", "program": "dft", "energy_above_hull_meV_per_atom": 3, "magnetic_order": "antiferromagnetic"}, "notes_on_the_results": {"notes": ["It isn't an altermagnet, since a translation takes one spin's atoms to the other's, which makes the two spins' bands the same at every k-point. None of the orders that were searched is one."]}}